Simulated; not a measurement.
{"formula": "RaPb2Br6", "space_group": "P-31m", "property": "effective masses", "method": {"name": "r²SCAN+rVV10 without spin–orbit coupling or phonons, as the bare bands' conductivity masses, averaged over each edge's carriers at 300 K", "program": "The DFT code and BoltzTraP2 26.3.1", "known_error": "Without spin–orbit coupling, masses in compounds of Tl, Pb, Bi, Po or At can be far off, and in our tests on two lead chalcogenides were about four times the measured ones or more."}, "notes": ["A carrier's mass is the harmonic mean over directions.", "The distance to the next band is the least at one k-point, among the states within 0.1 eV of the edge.", "Spin–orbit coupling on its heavy atoms can change the masses markedly.", "The remaining notes are on the crystal's structure and ground state.", "Nearly all the compounds of Ra from which the hull is built are copies of like elements' compounds, so a missing competing phase is likelier than usual.", "Without spin–orbit coupling, the gap in r²SCAN+rVV10 of a halide of Tl or Pb is typically about 10% too narrow.", "With spin–orbit coupling a gap in r²SCAN+rVV10 is usually too narrow, so it needn't be nearer the real one than the gap without."], "values": {"electron_mass_mₑ": 0.53, "electron_masses_by_direction_mₑ": {"in the ab plane": 0.44, "along c": 0.93}, "electron_density_of_states_mass_mₑ": 0.53, "effective_density_of_conduction_states_at_300_K_per_cm3": 9.7e+18, "conduction_bottom_at": "A", "distance_to_the_next_conduction_band_eV": 0.66, "hole_mass_mₑ": 2.6, "hole_masses_by_direction_mₑ": {"in the ab plane": 4.5, "along c": 1.4}, "hole_density_of_states_mass_mₑ": 3.0, "effective_density_of_valence_states_at_300_K_per_cm3": 1.3e+20, "valence_top_at": "A", "distance_to_the_next_valence_band_eV": 0.16}, "structure": {"cell": {"a": 7.696, "c": 7.024}, "sites": [["Ra", "1a", 0, 0, 0], ["Pb", "2d", "1/3", "2/3", 0.5], ["Br", "6k", 0.3619, 0, 0.2515]], "relaxed_in": "r²SCAN+rVV10", "starting_structure": "a guess, made by putting other elements into another crystal's structure, with its cell estimated from like compounds, by learned potentials and a fit to DFT's volumes"}, "ground_state": {"method": "r²SCAN+rVV10", "program": "dft", "energy_above_hull_meV_per_atom": 79, "magnetic_order": "none"}, "run_times": {"this_property": ["r²SCAN+rVV10 single point with band energies, 2 runs (9 atoms, 36 k-points): 29 s (bands at 26 k-points) and 36 s (bands at 24 k-points) on 4 vCPUs (Intel Xeon).", "r²SCAN+rVV10 single point with band energies, 4 runs (9 atoms, 36 k-points): from 17 s (bands at 81 k-points) to 37 s (bands at 320 k-points) on 16 vCPUs (Intel Xeon), summing to 1.9 min.", "BoltzTraP2, band interpolation and Boltzmann transport (9 atoms, 4 bands, 244 irreducible k-points): 5 s on 4 vCPUs (Intel Xeon).", "Together these used 35 vCPU-minutes."]}}